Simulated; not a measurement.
{"formula": "SrMg2RhGa", "space_group": "P4/mmm", "property": "electric field gradients and quadrupole couplings", "method": {"name": "r²SCAN", "program": "dft", "known_error": "In our tests on 74 crystals, none a known magnet or with a U, 83 quadrupole couplings lay typically 10% from the measured ones, but small ones can be far off, and in four salts with nearly degenerate d orbitals Fe's Mössbauer splittings were mostly 1.6 to 3 times too large."}, "notes": ["The gradients are for atoms at rest. Vzz is the tensor's principal value of largest size. A coupling is the size of eQVzz/h, for the isotope's tabulated quadrupole moment Q (Stone, IAEA, INDC(NDS)-0833, 2021).", "The gradients are those of the magnetic state, whose order, uneven filling of the orbitals or slight distortion can give a site a gradient or an asymmetry that the structure's symmetry forbids. Where it makes a site's atoms differ, the largest is given. An NQR line leaves out the hyperfine field of that order, which would split it."], "caution": "Some of these results are doubtful; see the notes after them.", "values": {"sites": {"Sr": {"Vzz_1e21_V_per_m2": -0.91, "asymmetry": 0.0, "isotope": "87Sr", "quadrupole_coupling_size_MHz": 6.73, "highest_NQR_line_MHz": 1.12}, "Mg": {"Vzz_1e21_V_per_m2": -3.72, "asymmetry": 0.29, "isotope": "25Mg", "quadrupole_coupling_size_MHz": 17.9, "highest_NQR_line_MHz": 5.29}, "Rh": {"Vzz_1e21_V_per_m2": -5.06, "asymmetry": 0.0}, "Ga": {"Vzz_1e21_V_per_m2": -18.0, "asymmetry": 0.0, "Vzz_axis": "along c (towards a neighbouring Rh)", "isotope": "69Ga", "quadrupole_coupling_size_MHz": 74.3, "highest_NQR_line_MHz": 37.2}}}, "structure": {"cell": {"a": 4.985, "c": 4.828}, "sites": [["Sr", "1a", 0, 0, 0], ["Mg", "2e", 0, 0.5, 0.5], ["Rh", "1d", 0.5, 0.5, 0.5], ["Ga", "1c", 0.5, 0.5, 0]], "relaxed_in": "r²SCAN", "starting_structure": "a calculated one from the Alexandria database"}, "ground_state": {"method": "r²SCAN", "program": "dft", "energy_above_hull_meV_per_atom": 61, "magnetic_order": "ferromagnetic"}, "notes_on_the_results": {"notes": ["By Löwdin's projections, Ga's p orbital along the axis of Vzz holds 1.06 electrons, and the two across it 0.81 each on average. These counts move charge from anions to cations, so they compare only between sites with like neighbours, and to about 0.03 electron. In our tests such counts followed large changes of a gradient, but not always those of about 10%.", "At Sr, Mg and Rh, a coarser mesh of k-points may change the gradient by up to a quarter, or by 0.04 × 10²¹ V/m² where it is small.", "The remaining notes are on the crystal's structure and ground state.", "DFT often gives a metal weak moments that the real one lacks, so this one's may not be real."]}, "run_times": {"this_property": ["r²SCAN single point with electric field gradients (5 atoms, 3,380 k-points, spin-polarised): 39 s on 16 vCPUs (AMD EPYC).", "r²SCAN single point with electric field gradients (5 atoms, 1,458 k-points, spin-polarised): 50 s on 4 vCPUs (AMD EPYC).", "r²SCAN single point (5 atoms, 686 k-points, spin-polarised): 43 s on 4 vCPUs (AMD EPYC).", "Together these used 17 vCPU-minutes."]}}